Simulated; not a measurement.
{"material": "amorphous SiO₂/largely crystalline HfO₂ with an oxide layer of 75% U and 25% B", "family": "dipole layers between amorphous silica and largely crystalline hafnia", "design": {"dopant": "U", "codopant": "B", "share": 25}, "added_cations_1e14_per_cm2": {"B": 1.81, "U": 5.44}, "method": "Learned potentials made this structure. NEP89 quenched the two films, and PET-MAD relaxed them, and then, with every mass set to 25 u, melted the middle of the stack at 5000 K, held it at 3200 K for 4.5 ps, cooled it to 1400 K in 9 ps and then to 100 K, and relaxed it. r²SCAN at 500 eV (PAW, Γ point, dipole correction) then relaxed it for up to 12 steps, towards 0.12 eV/Å. Atoms tagged 0 stayed where the potentials put them, and those tagged 2 moved as one body. The undoped stacks' and crystalline oxides' values were calculated beforehand in the DFT code, with the same PAW files. A threshold shift is the vacuum step of a blank, which is the same stack with a layer of HfO₂, less this stack's.", "check_against_measurements": "This method missed its check: for six elements, differences between mean shifts were 0.32 V off, where 0.25 was allowed and predicting no change gives 0.44. That supports a large change's direction, and not its size. The other quantities are unchecked. No measured shift was compared for B. No measured shift was compared for U.", "limits": "There is no silicon channel, gate metal or fixed charge, and the layer was put at the interface by hand. The potentials have no explicit long-range electrostatics. PET-MAD's energies favour large dipoles more than r²SCAN's do, so it probably exaggerates differences between layers. The slab's free faces can set its gap. The melt's height is fixed by an assumed volume for each oxide, which the added thickness mostly repeats.", "note": "This is one small glass. Its step scatters from glass to glass by 0.6 to 1.2 V, depending on the layer, so only the mean of many is a prediction. A state's shares are as the DFT code divides it among the atoms, and another division would give other shares.", "zero_of_the_shifts": "The blank only adds HfO₂ to HfO₂, which should shift nothing, yet its vacuum step lies 0.26 ± 0.05 V from that of the stack with no layer, for an unknown cause. So the zero of these shifts is unsure by about that much, and those from the blank were mostly more negative than the measured ones.", "threshold_shift_of_all_cells_V": {"mean": -0.336, "standard_error": 0.064, "cells": 117, "mean_from_the_stack_with_no_layer": -0.076}, "r2SCAN": {"vacuum_step_hafnia_less_silica_eV": -1.238, "slab_gap_eV": 1.129, "highest_filled_state_shares": {"O": 0.96, "Si": 0.0, "Hf": 0.04, "B": 0.0, "U": 0.0}, "lowest_empty_state_shares": {"O": 0.08, "Si": 0.0, "Hf": 0.0, "B": 0.0, "U": 0.92}, "threshold_shift_V": -0.62, "largest_force_left_eV_per_angstrom": 0.077, "dopants": {"B": {"effective_coordination_number": 2.98, "oxygen_bond_angstrom": 1.372, "share_of_its_oxygens_on_Si": 0.33, "share_of_its_oxygens_on_Hf": 0.67}, "U": {"effective_coordination_number": 5.16, "oxygen_bond_angstrom": 2.065, "share_of_its_oxygens_on_Si": 0.14, "share_of_its_oxygens_on_Hf": 0.72}}, "Si_O_Si_bridges": 44, "oxygens_on_one_Si": 8, "O_O_bonds": 0}, "structure_from_the_learned_potentials": {"cell_angstrom": [10.5, 10.5, 30.0], "elements": "O O Si O Si O O O O O Si Si O O O O O O O Si O O Si O O O O O Si O O O O Si O Si O Si O O Si O O O Si O O O Si O Si Si Si Si Si O O O O O O O O O Si Si Si Si O Si O Si Hf O O O Hf Hf O O O O O O Hf Hf O O O O O O O O O O O O O O O Hf Hf O O Hf Hf O O Hf Hf O O O Hf O O Hf Hf Hf O Hf O O O O O Hf O O Hf Hf O Hf O O O O Hf Hf O O Hf Hf B O U U O O O O O O O O U O O O U O O O O O U U O B O O O", "tags": "00010011011110000011101100110101000001010110010010111111110011111000000011221221212122212111122122222211211112222122112211212112221121111212111211111111111111111111111111111", "positions_angstrom": [[3.497, 2.172, 6.202], [4.709, 10.22, 8.529], [0.591, 2.062, 8.564], [7.463, 2.609, 9.171], [2.102, 1.363, 6.212], [1.678, 7.81, 5.104], [0.829, 1.821, 10.106], [3.997, 3.404, 12.082], [9.574, 1.588, 8.22], [8.457, 0.646, 10.522], [7.064, 4.082, 9.647], [9.677, 5.009, 11.203], [5.929, 4.208, 10.764], [1.025, 2.388, 5.547], [9.637, 4.157, 6.295], [4.038, 8.484, 5.756], [7.383, 0.137, 8.171], [5.687, 0.768, 6.362], [4.828, 7.767, 10.83], [4.558, 4.74, 11.394], [10.433, 5.987, 10.138], [10.448, 8.305, 8.837], [4.714, 1.025, 9.548], [8.306, 4.752, 10.403], [1.365, 6.654, 7.485], [8.922, 6.267, 7.916], [8.435, 7.683, 10.315], [2.359, 7.766, 9.74], [2.509, 8.99, 5.862], [9.345, 0.095, 14.569], [2.26, 10.498, 5.337], [3.441, 1.326, 10.479], [4.19, 7.248, 8.133], [8.236, 1.189, 9.039], [9.948, 6.637, 5.569], [6.011, 10.142, 7.503], [7.526, 5.428, 5.875], [3.828, 7.072, 9.712], [5.747, 3.474, 6.277], [7.116, 9.427, 11.862], [4.978, 2.168, 6.816], [9.56, 5.71, 12.646], [10.342, 3.606, 11.563], [4.911, 2.234, 8.46], [9.001, 5.64, 6.424], [5.263, 8.129, 13.815], [5.216, 6.1, 6.237], [1.629, 1.094, 7.76], [0.516, 2.165, 11.641], [0.963, 3.523, 7.924], [4.587, 7.498, 12.452], [9.508, 7.031, 9.263], [7.182, 0.518, 11.553], [3.393, 1.904, 12.018], [8.282, 8.31, 11.824], [3.737, 5.503, 10.186], [4.676, 5.876, 12.573], [1.878, 2.175, 12.462], [6.573, 4.87, 8.33], [2.074, 9.091, 7.415], [2.12, 2.851, 19.28], [5.897, 0.911, 10.646], [6.792, 6.722, 17.071], [3.94, 0.735, 13.008], [10.248, 10.193, 13.286], [6.244, 4.941, 6.723], [4.938, 7.596, 6.765], [1.471, 7.997, 8.41], [6.199, 8.6, 7.037], [1.042, 6.544, 5.886], [1.518, 5.007, 5.602], [0.704, 3.779, 6.322], [9.959, 10.036, 20.479], [4.296, 8.159, 20.716], [6.335, 6.555, 23.081], [9.835, 4.032, 22.891], [5.979, 3.891, 20.805], [8.084, 5.439, 23.373], [8.08, 9.318, 24.827], [3.625, 0.098, 15.764], [6.335, 4.03, 22.889], [9.17, 9.095, 18.822], [2.834, 6.554, 23.082], [6.813, 2.432, 17.964], [4.584, 5.44, 23.373], [1.083, 0.192, 23.359], [8.088, 6.88, 24.893], [6.604, 7.702, 19.708], [9.834, 1.311, 23.073], [2.731, 6.494, 19.491], [9.899, 1.038, 19.143], [8.71, 8.902, 16.393], [0.889, 5.847, 15.667], [4.582, 9.319, 24.83], [4.584, 6.879, 24.896], [10.176, 1.014, 12.363], [6.331, 9.282, 22.877], [4.582, 4.066, 24.842], [9.834, 6.557, 23.071], [4.582, 1.624, 24.887], [9.834, 9.285, 22.875], [6.335, 8.029, 24.463], [4.833, 6.628, 19.48], [4.589, 0.149, 21.245], [2.834, 9.28, 22.876], [7.383, 8.455, 17.95], [9.723, 4.686, 15.81], [6.877, 3.417, 15.241], [4.797, 5.482, 21.22], [1.083, 5.44, 23.372], [9.834, 8.027, 24.458], [1.085, 4.066, 24.844], [1.084, 1.623, 24.89], [8.56, 5.956, 14.773], [2.834, 8.028, 24.464], [2.833, 1.306, 23.071], [1.235, 5.772, 21.294], [3.081, 1.337, 20.541], [9.834, 2.773, 24.471], [6.334, 2.772, 24.469], [8.022, 10.24, 21.217], [5.249, 7.328, 15.857], [8.083, 4.065, 24.845], [6.466, 10.179, 18.884], [2.832, 4.03, 22.888], [0.882, 8.591, 20.459], [0.203, 3.428, 17.44], [4.582, 0.19, 23.357], [1.079, 6.878, 24.893], [6.334, 1.307, 23.075], [8.918, 2.62, 18.422], [1.222, 4.885, 19.52], [8.084, 1.623, 24.891], [2.342, 7.593, 21.147], [9.517, 3.151, 14.655], [7.983, 5.151, 21.213], [1.265, 0.554, 21.188], [1.082, 9.318, 24.829], [8.101, 1.777, 14.699], [8.084, 0.193, 23.358], [7.867, 3.033, 20.273], [4.474, 2.698, 16.934], [6.139, 9.425, 20.76], [2.834, 2.772, 24.467], [8.612, 6.274, 13.474], [3.129, 8.304, 12.631], [1.986, 6.804, 17.058], [10.069, 10.136, 16.882], [9.854, 4.095, 19.918], [7.351, 1.4, 12.876], [8.834, 1.358, 16.734], [4.16, 7.203, 17.622], [1.089, 8.583, 16.981], [7.767, 7.195, 12.891], [1.093, 0.744, 16.998], [1.207, 9.878, 13.914], [5.306, 0.733, 17.279], [3.196, 7.795, 15.391], [8.366, 4.389, 17.304], [5.86, 9.104, 16.689], [3.286, 9.578, 14.184], [9.673, 8.948, 12.405], [3.81, 0.725, 18.642], [2.562, 4.822, 17.621], [0.441, 6.196, 18.279], [4.999, 5.325, 15.755], [6.216, 4.198, 16.893], [2.217, 2.754, 17.189], [5.712, 4.798, 18.91], [8.663, 4.157, 20.605], [2.151, 2.863, 15.404], [4.469, 2.714, 20.807], [6.371, 0.928, 15.735]]}, "structure_after_r2SCAN": {"cell_angstrom": [10.5, 10.5, 30.0], "elements": "O O Si O Si O O O O O Si Si O O O O O O O Si O O Si O O O O O Si O O O O Si O Si O Si O O Si O O O Si O O O Si O Si Si Si Si Si O O O O O O O O O Si Si Si Si O Si O Si Hf O O O Hf Hf O O O O O O Hf Hf O O O O O O O O O O O O O O O Hf Hf O O Hf Hf O O Hf Hf O O O Hf O O Hf Hf Hf O Hf O O O O O Hf O O Hf Hf O Hf O O O O Hf Hf O O Hf Hf B O U U O O O O O O O O U O O O U O O O O O U U O B O O O", "tags": "00010011011110000011101100110101000001010110010010111111110011111000000011221221212122212111122122222211211112222122112211212112221121111212111211111111111111111111111111111", "positions_angstrom": [[3.497, 2.172, 6.202], [4.709, 10.22, 8.529], [0.591, 2.062, 8.564], [7.434, 2.591, 9.155], [2.102, 1.363, 6.212], [1.678, 7.81, 5.104], [0.732, 1.872, 10.129], [3.951, 3.25, 11.902], [9.574, 1.588, 8.22], [8.36, 0.608, 10.523], [7.066, 4.067, 9.64], [9.672, 5.033, 11.228], [5.945, 4.249, 10.774], [1.025, 2.388, 5.547], [9.637, 4.157, 6.295], [4.038, 8.484, 5.756], [7.383, 0.137, 8.171], [5.687, 0.768, 6.362], [4.806, 7.611, 10.769], [4.482, 4.633, 11.292], [10.4, 6.042, 10.182], [10.448, 8.305, 8.837], [4.637, 1.02, 9.505], [8.363, 4.63, 10.393], [1.365, 6.654, 7.485], [8.922, 6.267, 7.916], [8.338, 7.654, 10.236], [2.343, 7.702, 9.733], [2.509, 8.99, 5.862], [9.195, 0.056, 14.558], [2.26, 10.498, 5.337], [3.3, 1.193, 10.378], [4.19, 7.248, 8.133], [8.236, 1.189, 9.039], [9.948, 6.637, 5.569], [6.011, 10.142, 7.503], [7.526, 5.428, 5.875], [3.782, 6.962, 9.654], [5.747, 3.474, 6.277], [6.856, 9.349, 11.656], [4.978, 2.168, 6.816], [9.387, 5.733, 12.645], [10.5, 3.738, 11.669], [4.911, 2.234, 8.46], [9.001, 5.64, 6.424], [5.034, 7.992, 13.716], [5.216, 6.1, 6.237], [1.629, 1.094, 7.76], [0.468, 2.215, 11.674], [0.963, 3.523, 7.924], [4.417, 7.362, 12.337], [9.49, 7.044, 9.249], [7.031, 0.447, 11.472], [3.32, 1.766, 11.914], [8.077, 8.293, 11.715], [3.682, 5.374, 10.058], [4.436, 5.746, 12.504], [1.842, 2.025, 12.46], [6.573, 4.87, 8.33], [2.074, 9.091, 7.415], [1.504, 2.736, 19.191], [5.774, 1.005, 10.642], [6.278, 6.503, 16.87], [3.887, 0.585, 12.893], [10.031, 10.255, 13.195], [6.244, 4.941, 6.723], [4.938, 7.596, 6.765], [1.471, 7.997, 8.41], [6.199, 8.6, 7.037], [1.042, 6.544, 5.886], [1.518, 5.007, 5.602], [0.704, 3.779, 6.322], [9.26, 9.801, 20.359], [3.558, 7.936, 20.455], [5.604, 6.357, 22.836], [9.104, 3.834, 22.646], [5.312, 3.681, 20.582], [7.353, 5.241, 23.128], [7.349, 9.12, 24.581], [3.078, 0.007, 15.605], [5.603, 3.832, 22.644], [8.532, 8.847, 18.636], [2.103, 6.356, 22.837], [6.184, 2.207, 17.818], [3.853, 5.242, 23.128], [0.352, -0.006, 23.113], [7.356, 6.682, 24.648], [5.87, 7.496, 19.471], [9.102, 1.113, 22.828], [1.957, 6.34, 19.141], [9.23, 0.788, 18.996], [8.038, 8.829, 16.199], [0.548, 5.649, 15.274], [3.85, 9.121, 24.585], [3.853, 6.681, 24.651], [10.001, 1.161, 12.399], [5.6, 9.085, 22.632], [3.851, 3.868, 24.597], [9.103, 6.359, 22.826], [3.851, 1.426, 24.642], [9.103, 9.088, 22.63], [5.604, 7.831, 24.218], [4.12, 6.403, 19.267], [3.856, -0.082, 20.993], [2.103, 9.082, 22.631], [6.754, 8.249, 17.77], [9.297, 4.656, 15.855], [6.33, 3.203, 15.095], [4.062, 5.258, 20.959], [0.352, 5.242, 23.126], [9.103, 7.829, 24.213], [0.354, 3.868, 24.598], [0.352, 1.425, 24.644], [8.223, 5.9, 14.704], [2.103, 7.831, 24.218], [2.102, 1.108, 22.826], [0.545, 5.55, 21.004], [2.381, 1.177, 20.385], [9.103, 2.575, 24.226], [5.602, 2.574, 24.224], [7.284, 10.021, 20.985], [4.781, 7.106, 15.632], [7.351, 3.867, 24.6], [5.801, 9.997, 18.687], [2.101, 3.832, 22.642], [0.153, 8.355, 20.273], [-0.334, 3.178, 17.392], [3.851, -0.008, 23.112], [0.348, 6.68, 24.648], [5.602, 1.109, 22.83], [8.31, 2.4, 18.316], [0.507, 4.672, 19.205], [7.352, 1.426, 24.646], [1.622, 7.362, 20.912], [9.036, 3.115, 14.707], [7.275, 4.989, 20.971], [0.544, 0.343, 20.969], [0.351, 9.12, 24.584], [7.735, 1.669, 14.695], [7.352, -0.005, 23.112], [7.225, 2.819, 20.133], [3.902, 2.505, 16.688], [5.406, 9.202, 20.556], [2.102, 2.574, 24.222], [8.378, 6.257, 13.413], [2.97, 8.199, 12.425], [1.489, 6.551, 16.732], [9.496, 9.887, 16.807], [9.169, 3.938, 19.718], [7.176, 1.219, 12.855], [8.266, 1.142, 16.651], [3.586, 6.894, 17.345], [0.47, 8.278, 16.712], [7.57, 7.19, 12.799], [0.558, 0.428, 17.007], [1.03, 9.821, 13.622], [4.755, 0.569, 17.119], [2.773, 7.719, 15.134], [7.773, 4.154, 17.167], [5.234, 8.892, 16.506], [3.041, 9.475, 13.987], [9.392, 9.052, 12.313], [3.115, 0.67, 18.414], [1.981, 4.565, 17.346], [-0.296, 5.803, 17.712], [4.506, 5.116, 15.484], [5.657, 4.015, 16.708], [1.671, 2.434, 17.096], [5.068, 4.6, 18.678], [7.985, 3.979, 20.428], [1.473, 2.527, 15.327], [3.849, 2.474, 20.655], [5.858, 0.7, 15.594]]}, "run_times": ["melt and quench of 2 cells with the learned potential PET-MAD, 64 runs (173 atoms): 2,401 to 6,276 s each on 4 vCPUs (AMD EPYC, Intel Xeon).", "r²SCAN relaxation, 126 runs (173 atoms): 574 to 7,458 s each on 16 vCPUs (AMD EPYC, Intel Xeon).", "HSE06 single point, 4 runs (173 atoms): 693 to 2,666 s each on 16 vCPUs (AMD EPYC, Intel Xeon)."]}